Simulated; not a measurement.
{"formula": "LaMgPd2Ge2", "space_group": "P-3m1", "property": "surface energy and work function", "of": {"face": "(0 0 0 1)", "terminations": ["La, with Ge at 1.99 Å beneath it as cut", "Ge, with Pd at 0.43 Å beneath it as cut"]}, "method": {"name": "r²SCAN on a slab", "program": "dft", "known_error": "In our r²SCAN tests, work functions were 0.2 eV too low on average and up to 0.7 (37 faces of 16 crystals), and five elements' mean surface energies within 21% of measurement; compounds' are untested."}, "notes": ["The surface stress is rough: in our test on one face of a metal, it went from 0.8 to 1.9 N/m with the mesh and the thickness.", "The cut breaks 18.3 La–Ge (3.20 Å), 18.3 La–Pd (3.49 Å) and 6.1 La–Mg (3.56 Å) bonds per nm², for the two new faces together.", "The slab's two sides differ, so its energy and stress are their means, and any pair of numbers is in the order of the terminations.", "The slab is bare and stoichiometric. A learned potential (PET-OMat) chose its cut and starting positions, from which r²SCAN relaxed it, with its middle held. A reconstruction may have been missed, and no other thickness was tried."], "values": {"mean_surface_energy_J_per_m2": 1.35, "work_function_eV": [3.01, 4.87], "mean_tensile_surface_stress_averaged_over_directions_N_per_m": 0.5, "outer_atoms_move_out_from_slab_middle_A": [{"La": -0.17}, {"Ge": 0.04}]}, "structure": {"cell": {"a": 4.353, "c": 7.126}, "sites": [["La", "1a", 0, 0, 0], ["Mg", "1b", 0, 0, 0.5], ["Pd", "2d", "1/3", "2/3", 0.3392], ["Ge", "2d", "1/3", "2/3", 0.7213]], "relaxed_in": "r²SCAN", "starting_structure": "a calculated one from the Alexandria database", "slab": {"atoms": 12, "thickness_A": 14.3, "surface_cell": {"a": 4.35, "b": 4.35, "gamma": 120.0}}}, "ground_state": {"method": "r²SCAN", "program": "dft", "energy_above_hull_meV_per_atom": 13, "magnetic_order": "none"}, "notes_on_the_results": {"notes": ["Another cut of this face gives 1.38 J/m²."]}, "run_times": {"this_property": ["The learned potential PET-OMat, first guess at the structure, which DFT may not use (6 atoms): 8 s on 4 vCPUs (AMD EPYC).", "The learned potential PET-OMat, screening and relaxations of candidate slabs, 3 runs (at most 112 atoms): from 28 s (1 face) to 4.0 min (12 faces) on 16 vCPUs (AMD EPYC), summing to 5.2 min.", "r²SCAN relaxation in a fixed cell, 6 runs (cell with vacuum): from 9 s (12 atoms, 81 k-points, 4 steps) to 98 s (48 atoms, 27 k-points, 7 steps) on 16 vCPUs, summing to 5.3 min.", "r²SCAN single point, 8 runs: from 25 s (24 atoms, 104 k-points, cell with vacuum) to 92 s (48 atoms, 52 k-points, cell with vacuum) on 16 vCPUs (AMD EPYC), summing to 5.8 min.", "r²SCAN single point, 4 runs: from 32 s (6 atoms, 1,690 k-points) to 3.7 min (6 atoms, 1,872 k-points) on 4 vCPUs (Intel Xeon), summing to 7.5 min.", "Together these used 4.9 vCPU-hours.", "These runs were for 6 cuts of its faces together."]}}